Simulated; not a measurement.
{"formula": "Ca2AuP", "space_group": "R-3m", "property": "band gap", "method": {"name": "HSE06, without phonons or spin–orbit coupling, but for the values that name the coupling", "program": "dft", "known_error": "In our tests on 27 semiconductors to which it gave under 1 eV, HSE06 missed the measured gap by 0.2 eV on average."}, "notes": ["The change that spin–orbit coupling makes to the gap is from HSE06 made self-consistent with it.", "In our tests on 16 gaps under 4 eV, HSE06 with the coupling was 0.2 eV narrower than measured on average, and it can be 1 eV narrower in an ionic crystal.", "Coordinates of k are in the reciprocal axes of the conventional cell."], "values": {"band_gap_eV": 0.51, "gap_type": "indirect", "valence_top_at": "zone-boundary point k = (0, 0, 1.5)", "conduction_bottom_at": "zone-boundary point k = (0.5, 0, 0.5)", "least_direct_gap_eV": 0.93, "least_direct_gap_at": "zone-boundary point k = (0.5, 0, 0.5)", "band_gap_with_spin_orbit_eV": 0.41, "least_direct_gap_with_spin_orbit_eV": 0.84}, "structure": {"cell": {"a": 4.265, "c": 19.898}, "sites": [["Ca", "6c", 0, 0, 0.2374], ["Au", "3a", 0, 0, 0], ["P", "3b", 0, 0, 0.5]], "relaxed_in": "r²SCAN+rVV10", "starting_structure": "a calculated one from the Alexandria database"}, "ground_state": {"method": "r²SCAN+rVV10", "program": "dft", "energy_above_hull_meV_per_atom": 109, "band_gap_eV": 0.37, "band_gap_with_spin_orbit_eV": 0.26, "magnetic_order": "none"}, "notes_on_the_results": {"notes": ["The remaining notes are on the crystal's structure and ground state.", "Another structure of this formula, one from Alexandria in space group P2_1/m, lies 84 meV per atom below the crystal."]}, "run_times": {"this_property": ["HSE06 single point with band energies (4 atoms, 196 k-points, bands at 2 k-points): 22 s on 16 vCPUs (Intel Xeon).", "HSE06 single point (4 atoms, 32 k-points): 5 s on 16 vCPUs (AMD EPYC).", "HSE06+SOC single point (4 atoms, 32 k-points): 21 s on 16 vCPUs (Intel Xeon).", "Together these used 13 vCPU-minutes."]}}